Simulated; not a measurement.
{"formula": "CsKNaI3", "space_group": "P2_1/m", "property": "electric field gradients and quadrupole couplings", "method": {"name": "r²SCAN+rVV10", "program": "dft", "known_error": "In our tests on 74 crystals, 83 quadrupole couplings of various elements lay typically 10% from the measured ones, and within 25% four times in five, though small ones can be far off."}, "notes": ["The gradients are for atoms at rest. Vzz is the tensor's principal value of largest size. A coupling is the size of eQVzz/h, for the isotope's tabulated quadrupole moment Q (Stone, IAEA, INDC(NDS)-0833, 2021). A site's number counts its element's sites in the structure's order.", "Spin–orbit coupling is left out, which can move the gradients at and beside I. In our tests it moved some heavy elements' by next to nothing, and Bi's in Bi₂Se₃ by over half.", "The remaining notes are on the crystal's structure and ground state.", "The gap of a halide in r²SCAN+rVV10 is typically 25 to 35% too narrow, by our tests.", "With spin–orbit coupling a gap in r²SCAN+rVV10 is usually too narrow, so it needn't be nearer the real one than the gap without."], "caution": "Some of these results are doubtful; see the notes after them.", "structure": {"cell": {"a": 9.357, "b": 5.411, "c": 11.116, "beta": 108.52}, "sites": [["Cs", "2e", 0.2254, 0.25, 0.2573], ["K", "2e", 0.6787, 0.25, 0.1211], ["Na", "2e", 0.1502, 0.25, 0.6292], ["I", "2e", 0.085, 0.25, 0.8809], ["I", "2e", 0.5126, 0.25, 0.7988], ["I", "2e", 0.7983, 0.25, 0.4771]], "relaxed_in": "r²SCAN+rVV10", "starting_structure": "a calculated one from the Alexandria database"}, "values": {"sites": {"Cs": {"Vzz_1e21_V_per_m2": -3.54, "asymmetry": 0.34, "isotope": "133Cs", "quadrupole_coupling_size_MHz": 0.294, "highest_NQR_line_MHz": 0.062}, "K": {"Vzz_1e21_V_per_m2": 0.79, "asymmetry": 0.83, "isotope": "39K", "quadrupole_coupling_size_MHz": 1.16, "highest_NQR_line_MHz": 0.642}, "Na": {"Vzz_1e21_V_per_m2": 0.125, "asymmetry": 0.16, "isotope": "23Na", "quadrupole_coupling_size_MHz": 0.316, "highest_NQR_line_MHz": 0.158}, "I1": {"Vzz_1e21_V_per_m2": -4.11, "asymmetry": 0.07, "Vzz_axis": "at 79° to its shortest bond (to Na)", "isotope": "127I", "quadrupole_coupling_size_MHz": 68.4, "highest_NQR_line_MHz": 20.5}, "I2": {"Vzz_1e21_V_per_m2": -2.17, "asymmetry": 0.21, "Vzz_axis": "at 88° to its shortest bond (to Na)", "isotope": "127I", "quadrupole_coupling_size_MHz": 36.1, "highest_NQR_line_MHz": 10.7}, "I3": {"Vzz_1e21_V_per_m2": -6.0, "asymmetry": 0.7, "Vzz_axis": "towards a neighbouring Na", "isotope": "127I", "quadrupole_coupling_size_MHz": 99.8, "highest_NQR_line_MHz": 27.8}}}, "ground_state": {"method": "r²SCAN+rVV10", "program": "dft", "energy_above_hull_meV_per_atom": 60, "magnetic_order": "none"}, "notes_on_the_results": {"notes": ["By Löwdin's projections, I1's p orbital along the axis of Vzz holds 1.87 electrons, and the two across it 1.86 each on average; I2's p orbital along the axis of Vzz holds 1.89 electrons, and the two across it 1.87 each on average; I3's p orbital along the axis of Vzz holds 1.91 electrons, and the two across it 1.86 each on average. These counts move charge from anions to cations, so they compare only between sites with like neighbours, and to about 0.03 electron. In our tests an imbalance of under 0.2 electron followed the gradient poorly.", "Where the asymmetry is near 1, Vzz's sign and axis say little."]}, "run_times": {"this_property": ["r²SCAN+rVV10 single point with electric field gradients (12 atoms, 72 k-points): 19 s on 16 vCPUs (Intel Xeon).", "r²SCAN+rVV10 single point (12 atoms, 72 k-points): 26 s on 16 vCPUs (Intel Xeon).", "Together these used 12 vCPU-minutes."]}}